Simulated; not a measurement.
{"formula": "WFeRu2", "space_group": "P4/mmm", "property": "Bader charges", "method": {"name": "r²SCAN, with Bader's analysis of the density", "program": "our DFT code", "known_error": "In our tests on over 100 crystals, our DFT code's and VASP's mean charges of an element differed by 0.01 e in the median, and by about 0.3 e at most, in perchlorates, where our DFT code's match a calculation with all the electrons."}, "notes": ["A Bader charge is not an oxidation state: in a salt it's usually smaller, and in an alloy it also counts how the atoms share the space.", "Our own script averages the atoms' charges, and gives any maximum of the density on a bond between two like atoms of a non-metal or metalloid to those atoms.", "Electrons between the atoms, as in an electride, count as an atom's unless the density has a maximum there.", "The values leave out spin–orbit coupling.", "The remaining notes are on the crystal's structure and ground state.", "r²SCAN puts the magnetic metals Cr, Fe and Co too low in energy beside many of their compounds, so one that has been made can seem unstable, most of all where that element is among its competing phases.", "r²SCAN can give a metal moments that are too large, or that the real one lacks, and can choose the wrong order."], "caution": "The crystal's structure or ground state is in some doubt; see the notes after the results.", "structure": {"cell": {"a": 3.921, "c": 3.563}, "sites": [["W", "1a", 0, 0, 0], ["Fe", "1c", 0.5, 0.5, 0], ["Ru", "2e", 0, 0.5, 0.5]], "relaxed_in": "r²SCAN", "starting_structure": "a calculated one from the Alexandria database"}, "values": {"mean_charges_e": {"W": 0.78, "Fe": 0.32, "Ru": -0.55}, "mean_basin_volumes_Å3": {"W": 13.8, "Fe": 10.5, "Ru": 15.2}}, "ground_state": {"method": "r²SCAN", "program": "our DFT code", "energy_above_hull_meV_per_atom": 104, "magnetic_order": "antiferromagnetic"}, "notes_on_the_results": {"notes": ["The remaining notes are on the crystal's structure and ground state.", "Against the structure on which the magnetic orders were first compared, the lowest one's relaxation strains the crystal by up to 3.5%."]}, "run_times": {"this_property": ["Our DFT code, r²SCAN single point with Bader charges (8 atoms, 1,872 k-points, spin-polarised): 32 s on 16 vCPUs (AMD EPYC)."]}}